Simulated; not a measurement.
{"film": "amorphous In–Si oxide (In:Si = 14:1)", "defect": "an oxygen vacancy", "series": "Oxygen vacancies in amorphous In–Si oxide (In:Si = 14:1), from site to site", "method": "Plane-wave PAW DFT in our DFT code, at the one k-point (¼, ¼, ¼) and at the film's own fixed lattice. r²SCAN found the structures, with the middle of a smooth cutoff at 330 eV in the searches and then at 540 eV. HSE06, DD-PBE0 and HISS are single points at those structures, at 510 eV. DD-PBE0 has 1/ε∞ = 0.252 of exact exchange, by the film's calculated ε∞, and HISS is a double range-separated hybrid. An even number of electrons was relaxed without spin, and then tested for a lower magnetic state in r²SCAN, but in the hybrids only at saddles with a narrow gap. \"HSE06, relaxed\" is no single point, but has each structure converged again in HSE06. At each charge DFT relaxed starting structures about the site, and for a full shell that stayed there a learned potential proposed more. The lowest form at the site was taken, which needn't be the lowest in the cell. Where hops were searched, it then settled, step by step, into any lower minimum that it reaches with its electrons kept, either over less than 0.2 eV or, if that minimum is no hop away, by a way no higher than its lowest hop. Values are for the settled form unless they say otherwise. A vacancy lies at that O site of the perfect film which is left over when all O are matched to those by the least movement, so it can move while trapped electrons stay on some of the same metals. An ionised one often settles at another site, and its main level then includes that move. Annealing, which wasn't done, would let an ionised one find lower sites and the glass close up further about it, and so raise its levels. Where no other start held two electrons, some moved metals or an O by 1 to 3 Å to make room for them, and how fast such a form arises is unknown. A formation energy has the Fermi level at the conduction edge, counts O from ½O₂ and H from ½H₂ at rest, and has Kumagai and Oba's correction for a charge's images. A level (q/q′) is the Fermi level at which those charges tie. Levels are counted from the same method's conduction edge in the perfect cell, with its atoms at rest, so a negative one is in the gap and a positive one in the band. That edge is at Γ, from a 2×2×2 mesh. Electrons that spread over more than a quarter of the atoms are the band's, and give no value. Atoms' shares and charges, lengths and harmonic wavenumbers are r²SCAN's. A free energy adds the ideal gas and three modes for each atom that comes or goes, and no other change in the film's vibrations or edges. To see whether the glass itself had relaxed, each full shell's form was undone, with any missing O put back in the best of up to 25 holes. A form one hop away wasn't, and may include such a gain. It's the end of one of the lowest few hops, and others may end lower. A metal counts as bonded to O and to H within 2.65 and 2.45 Å for In and 2.15 and 1.95 Å for Si. A bond to O is broken or made if it passes that by 0.15 Å on both sides. Coordinates are in Å from the O, the vacant site, the H or the middle of two H.", "film's_making": "The film is modelled by 6 cubic and periodic cells of 152 atoms, with no surface and no hydrogen of their own. They're fully oxidised (In at +3, Si at +4), so no cation dopes them, and they have no carriers. A learned potential cooled each from a melt, at 30 K/ps from 1,900 to 700 K, at no pressure. Its cations began mixed at random, and cells so small can't show whether they would separate. 1 more of this film's cells was dropped for beginning to crystallise. r²SCAN relaxed the cells to zero pressure, though a cube keeps a shear stress, mostly of 1 to 2 GPa, and aged them: it put a vacancy (neutral, and +2) or a proton at each O, or a hydride beside each metal atom, relaxed, undid that and relaxed again, and kept forms that were over 0.04 eV lower with no O–O or metal–metal bond. A wider search can still find lower ones. A sputtered or ALD film isn't made so, and its structure may differ.", "known_errors": "A random sample of defects was repeated, across some tens of amorphous oxides of In or Sn with various other cations. At the same structures, 34 r²SCAN levels differed in VASP by 0.03 eV, and 70 formation energies by 0.05 (root mean squares; 2 and 4% of the gap). From each method's conduction edge, 136 levels lay on average 0.53 eV higher in r²SCAN than in the RPA with G₀W₀'s edge, and 0.38 higher in HSE06 (20 and 14% of G₀W₀'s gap). DD-PBE0's and HISS's differed from the RPA's by 2 and 4% of it (root mean squares), though their gaps are 19 and 23% wider. None of those was a one-electron level, or that of a hydroxyl's own search. The following tests are of the same methods in amorphous In–Ga–Zn oxides, and not in this film. At 34 sites r²SCAN's search was repeated with twice the effort and another seed. Of their 60 forms, 49 kept their energy within 0.05 eV. Seven came out lower, by up to 0.4 eV (about 30% of r²SCAN's gap), and four higher, by up to 0.75. Forms in five compositions were relaxed again in cells eight times as large, in r²SCAN at the lower cutoff and with no new search. Some bare vacancies then gave their electrons to the band, and fell by 0.4 to 1.5 eV (30% of r²SCAN's gap or more), so the small cell can hold forms that a film wouldn't. They were all three neutral ones whose filled level lay within 0.3 eV of the conduction edge, three of 13 from there to 0.7, and seven of nine at +1 within 0.6, but none of 13 deeper forms. With electrons kept at the defect, 39 levels moved by 0.05 eV (root mean square; 4% of that gap), and 81 formation energies by 0.06, but 20 others, in which more than five atoms move over 0.5 Å, by 0.18 (15%). Where the ionised vacancy barely stays at its site, how far it settles depends on the search. ", "lab_check": "Nothing that this method gives for defects in this film has been checked against measurements. Against six measured amorphous oxides with Sn or Mg, HSE06's gaps were on average 31% too narrow, and HISS's and DD-PBE0's 12 and 15% off (root mean squares). What follows is of the same method in oxides of In, Ga and Zn alone. We found no measured thermodynamic level or formation energy of this defect in an amorphous film, so those and their trends with composition are unchecked. In crystalline ZnO, each method makes the vacancy deep, with no stable +1 charge, as is observed. Its filled level's depth there was 32% (1.0 eV) less than its absorption peak's energy in HSE06, which misses our bar of 0.8 eV, and 9 to 11% less in DD-PBE0 and HISS. With no bar set, 53 neutral vacancies' filled levels in amorphous InGaZnO₄ were compared with the mean optical depths of states in two sorts of transistor, which were put down to vacancies only by comparison with DFT. On average HSE06's were 17 and 31% too shallow, DD-PBE0's 36 and 13% too deep, and HISS's within 15%. HSE06's gap of amorphous InGaZnO₄ is 21% under measured ones, and DD-PBE0's and HISS's are 8 to 9% over.", "cell": {"atoms": "In56 Si4 O92", "side_Å": 12.56, "film's_density_g/cm³": 6.66}, "site": "cell 1, site 102 (In4), an O that was chosen at random, apart from its cell's others, but its defect then led to a lower form of the cell, in which it needn't be a typical one", "that_O_in_the_perfect_film": {"its_metals_(and_how_many_O_each_has)": "In at 2.10 Å (5 O), In at 2.14 Å (6 O), In at 2.16 Å (6 O), In at 2.45 Å (6 O)", "Bader_charge_e": -1.27, "electron's_potential_energy_over_the_mean_at_O_eV": -0.07, "atoms_within_3.5_Å_xyz": "O 0.00 0.00 0.00; In 2.00 -0.32 0.54; In -0.88 -1.21 1.53; In 0.18 2.11 0.40; In -0.80 0.32 -2.29; O -1.89 1.71 0.77; O 0.99 -2.14 1.25; O 0.00 2.15 -1.76; O 1.73 1.58 1.78; O -2.40 -0.94 -1.52; O 2.73 0.43 -1.29; O 0.54 -1.14 -2.89; O -1.59 -2.86 0.29; O -0.30 0.09 3.37; O -2.85 -0.62 1.80"}, "cell's_gap_eV": {"r²SCAN": 1.04, "HSE06": 2.02, "DD-PBE0": 2.73, "HISS": 2.99, "HSE06, relaxed": 2.08}, "calculated_static_permittivity_in_the_correction": 15.2, "charges": [{"charge": "+2", "starting_structures": "29", "film's_change": {"furthest_move": "O by 1.42 Å", "move_over_0.5_Å": "5 O", "bonds_broken": "3 In–O", "bonds_made": "6 In–O"}, "atoms_within_3.5_Å_xyz": "O -1.51 0.65 0.75; In 2.10 -0.24 0.66; O 0.82 -1.82 1.06; O 0.03 1.81 -1.37; In 0.01 2.23 0.77; In -1.09 -1.30 1.69; In -0.88 0.39 -2.56; O 1.70 1.48 1.80; O 2.70 0.36 -1.21; O -2.36 -0.95 -1.64; O 0.48 -1.11 -2.96; O -1.63 -2.83 0.25; Si -3.07 0.64 1.28; O -0.31 0.06 3.46", "formation_energy_eV": {"r²SCAN": 1.8, "HSE06": 1.9, "DD-PBE0": 2.55, "HISS": 3.13, "HSE06, relaxed": 1.92}, "of_which_the_images'_correction_in_r²SCAN_eV": 0.26}, {"charge": "+1", "starting_structures": "3, of which 3 gave electrons to the conduction band", "no_form": "r²SCAN found none here, and the hybrids weren't tried."}, {"charge": "0", "starting_structures": "36, of which 29 gave electrons to the conduction band", "trapped_electrons": {"of_the_highest_filled_level": "In with 4 O has 16% (and gains 0.48 e), In with 5 O has 9% (and gains 0.28 e)", "closest_of_those_metals": "In–In at 2.96 Å, against 3.04 in the perfect film"}, "film's_change": {"furthest_move": "O by 1.38 Å", "move_over_0.5_Å": "3 O", "bonds_broken": "4 In–O", "bonds_made": "4 In–O"}, "atoms_within_3.5_Å_xyz": "O -1.55 0.70 0.78; In 1.83 -0.64 0.25; In 0.36 1.91 0.57; O 0.63 -1.94 1.48; O 0.01 1.97 -1.58; In -1.23 -1.26 1.86; In -0.90 0.36 -2.49; O -2.38 -0.93 -1.56; O 2.75 0.44 -1.40; O 0.52 -1.08 -2.94; O -1.71 -2.81 0.37; O 1.81 1.89 2.10; Si -3.12 0.69 1.24", "trapped_electrons'_Kohn–Sham_level_eV": {"r²SCAN": 0.25, "HSE06": 0.01, "DD-PBE0": -0.58, "HISS": -0.19, "HSE06, relaxed": -0.4}, "formation_energy_eV": {"r²SCAN": 3.23, "HSE06": 3.07, "DD-PBE0": 3.14, "HISS": 3.77, "HSE06, relaxed": 3.0}}], "level_(+2/0)_from_the_conduction_edge_eV": {"r²SCAN": 0.71, "HSE06": 0.58, "DD-PBE0": 0.3, "HISS": 0.32, "HSE06, relaxed": 0.54}, "stable_charge_at_the_conduction_edge,_before_any_hop": {"r²SCAN": "+2", "HSE06": "+2", "DD-PBE0": "+2", "HISS": "+2", "HSE06, relaxed": "+2"}, "those_methods_agree_on_it": true, "notes": ["Adding this defect and undoing it lowered the cell by 0.14 eV in r²SCAN, so the search began again from the lower cell, in which the chosen O may have moved, and all values are counted from that.", "At charge 0, in r²SCAN, HSE06 and HISS, the highest filled level lies over the conduction edge or within 0.3 eV of it, so in a larger cell the band may take its electrons.", "At charge 0, r²SCAN's search found a way under 0.2 eV high on which it gives electrons to the conduction band.", "At charge 0, the film doesn't go back once the defect is undone, but in r²SCAN stays 0.14 eV over where it began."], "note_on_the_runs": "A run of rough relaxations has up to four, with the time of all and the steps of the longest.", "run_times": ["rough r²SCAN relaxations of a search, in our DFT code, 61 runs (151 to 152 atoms): 55 to 2,867 s each on 4 vCPUs (AMD EPYC, AMD EPYC 9755, Intel Xeon).", "relaxations with a learned potential, and not DFT, 4 runs (151 atoms): 3 to 7 s each on one shared H100.", "r²SCAN relaxation and single point, in our DFT code, 5 runs (151 to 152 atoms): 135 to 292 s each on 8 vCPUs (AMD EPYC, AMD EPYC 9755).", "single points in HSE06, DD-PBE0, HISS, with the search for lower states, in our DFT code, 3 runs (151 to 152 atoms): 34 to 37 s each on one H100.", "HSE06 relaxation and single point, in our DFT code, 3 runs (151 to 152 atoms): 22 to 25 s each on one H100.", "the molecule O₂ in each method, in our DFT code (2 atoms): 72 s on one H200.", "r²SCAN force constants by finite differences, in our DFT code (152 atoms): 276 s on 8 vCPUs (AMD EPYC 9755).", "single points in r²SCAN, HSE06, DD-PBE0, HISS, with the search for lower states, in our DFT code (152 atoms): 104 s on one H100.", "single points in HSE06, with the search for lower states, in our DFT code (152 atoms): 34 s on one H100."]}